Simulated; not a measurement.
{"formula": "MgZnSe2", "space_group": "Pnma", "property": "infrared spectrum", "method": {"name": "r²SCAN+rVV10, from the harmonic vibrations at Γ and the Born charges, with the response to a field in r²SCAN", "program": "dft", "known_error": "In our tests of r²SCAN on 200 measured infrared and Raman lines of 41 crystals, half of the frequencies were within 1.6% and nine in ten within 7%, soft ones worst, but no intensity was compared with a measurement."}, "notes": ["By symmetry, the optical modes are 8Ag + 4B1g + 8B2g + 4B3g, seen in Raman spectra alone; 7B1u + 3B2u + 7B3u, seen in infrared spectra alone; and 4Au, seen in neither.", "Only a few kinds of bond are examined in naming a mode's motion, so it may also stretch others.", "The lines are at their harmonic, transverse frequencies. Stability away from Γ wasn't calculated. Intensities are areas, averaged over directions and for a mole of the formula as it's written. A relative one has the largest as 100, and is null where symmetry forbids the line. Brackets give the direction of the field that is absorbed. Only the main shares of the kinetic energy are given.", "The remaining notes are on the crystal's structure and ground state.", "The gap in r²SCAN+rVV10 is typically 20 to 30% too narrow, by our tests."], "caution": "Some of these results are doubtful; see the notes after them.", "structure": {"cell": {"a": 10.282, "b": 4.124, "c": 10.606}, "sites": [["Mg", "4c", 0.0415, 0.25, 0.1271], ["Zn", "4c", 0.116, 0.25, 0.5494], ["Se", "4c", 0.3486, 0.25, 0.535], ["Se", "4c", 0.475, 0.25, 0.1433]], "relaxed_in": "r²SCAN+rVV10", "starting_structure": "a calculated one from the Alexandria database"}, "values": {"infrared_active_lines": 17, "strongest_line_cm-1": 283, "its_intensity_km_per_mol": 172, "total_intensity_km_per_mol": 905, "highest_polar_longitudinal_frequency_cm-1": 359, "lines": [{"frequency_cm-1": 30, "symmetry": "Au", "relative_intensity": null, "raman_active": false, "kinetic_energy": "Se 54%, Zn 43%"}, {"frequency_cm-1": 32, "symmetry": "B1u (∥ c)", "relative_intensity": 0, "raman_active": false, "kinetic_energy": "Se 62%, Zn 30%"}, {"frequency_cm-1": 36, "symmetry": "B2g", "relative_intensity": null, "raman_active": true, "kinetic_energy": "Se 70%, Zn 23%"}, {"frequency_cm-1": 38, "symmetry": "B3u (∥ a)", "relative_intensity": 0, "raman_active": false, "kinetic_energy": "Se 65%, Zn 24%"}, {"frequency_cm-1": 45, "symmetry": "Au", "relative_intensity": null, "raman_active": false, "kinetic_energy": "Se 73%, Mg 21%"}, {"frequency_cm-1": 48, "symmetry": "B2u (∥ b)", "relative_intensity": 0, "raman_active": false, "kinetic_energy": "Se 63%, Zn 24%"}, {"frequency_cm-1": 61, "symmetry": "Ag", "relative_intensity": null, "raman_active": true, "kinetic_energy": "Se 49%, Zn 48%"}, {"frequency_cm-1": 63, "symmetry": "Ag", "relative_intensity": null, "raman_active": true, "kinetic_energy": "Se 75%, Mg 15%"}, {"frequency_cm-1": 67, "symmetry": "B1g", "relative_intensity": null, "raman_active": true, "kinetic_energy": "Se 79%, Mg 21%"}, {"frequency_cm-1": 67, "symmetry": "B3g", "relative_intensity": null, "raman_active": true, "kinetic_energy": "Se 58%, Zn 34%"}, {"frequency_cm-1": 67, "symmetry": "B1g", "relative_intensity": null, "raman_active": true, "kinetic_energy": "Zn 53%, Se 46%"}, {"frequency_cm-1": 70, "symmetry": "B3g", "relative_intensity": null, "raman_active": true, "kinetic_energy": "Se 67%, Zn 19%"}, {"frequency_cm-1": 84, "symmetry": "B2g", "relative_intensity": null, "raman_active": true, "kinetic_energy": "Se 54%, Zn 37%"}, {"frequency_cm-1": 100, "symmetry": "B3u (∥ a)", "relative_intensity": 0, "raman_active": false, "kinetic_energy": "Se 68%, Zn 30%"}, {"frequency_cm-1": 109, "symmetry": "Ag", "relative_intensity": null, "raman_active": true, "kinetic_energy": "Se 50%, Zn 40%"}, {"frequency_cm-1": 114, "symmetry": "B1u (∥ c)", "relative_intensity": 4, "raman_active": false, "kinetic_energy": "Se 71%, Zn 28%"}, {"frequency_cm-1": 133, "symmetry": "B1u (∥ c)", "relative_intensity": 2, "raman_active": false, "kinetic_energy": "Se 80%, Mg 16%"}, {"frequency_cm-1": 136, "symmetry": "B2g", "relative_intensity": null, "raman_active": true, "kinetic_energy": "Zn 50%, Se 49%"}, {"frequency_cm-1": 140, "symmetry": "B3u (∥ a)", "relative_intensity": 16, "raman_active": false, "kinetic_energy": "Se 79%"}, {"frequency_cm-1": 146, "symmetry": "Ag", "relative_intensity": null, "raman_active": true, "kinetic_energy": "Se 56%, Zn 44%", "motion": "stretches Zn–Se"}, {"frequency_cm-1": 147, "symmetry": "B2g", "relative_intensity": null, "raman_active": true, "kinetic_energy": "Se 58%, Zn 39%", "motion": "stretches Zn–Se"}, {"frequency_cm-1": 174, "symmetry": "B2g", "relative_intensity": null, "raman_active": true, "kinetic_energy": "Se 82%, Mg 17%"}, {"frequency_cm-1": 188, "symmetry": "Au", "relative_intensity": null, "raman_active": false, "kinetic_energy": "Zn 50%, Se 50%", "motion": "stretches Zn–Se"}, {"frequency_cm-1": 189, "symmetry": "B2u (∥ b)", "relative_intensity": 71, "raman_active": false, "kinetic_energy": "Zn 50%, Se 50%", "motion": "stretches Zn–Se"}, {"frequency_cm-1": 195, "symmetry": "B3g", "relative_intensity": null, "raman_active": true, "kinetic_energy": "Se 53%, Zn 47%", "motion": "stretches Zn–Se"}, {"frequency_cm-1": 196, "symmetry": "B1g", "relative_intensity": null, "raman_active": true, "kinetic_energy": "Se 53%, Zn 47%", "motion": "stretches Zn–Se"}, {"frequency_cm-1": 200, "symmetry": "B1u (∥ c)", "relative_intensity": 10, "raman_active": false, "kinetic_energy": "Se 50%, Zn 47%", "motion": "stretches Zn–Se"}, {"frequency_cm-1": 201, "symmetry": "Ag", "relative_intensity": null, "raman_active": true, "kinetic_energy": "Mg 62%, Se 38%", "motion": "stretches Mg–Se"}, {"frequency_cm-1": 206, "symmetry": "B2g", "relative_intensity": null, "raman_active": true, "kinetic_energy": "Mg 79%, Se 20%", "motion": "stretches Mg–Se"}, {"frequency_cm-1": 207, "symmetry": "B3u (∥ a)", "relative_intensity": 37, "raman_active": false, "kinetic_energy": "Zn 52%, Se 43%", "motion": "stretches Zn–Se"}, {"frequency_cm-1": 207, "symmetry": "Ag", "relative_intensity": null, "raman_active": true, "kinetic_energy": "Se 65%, Mg 24%"}, {"frequency_cm-1": 211, "symmetry": "B3u (∥ a)", "relative_intensity": 17, "raman_active": false, "kinetic_energy": "Zn 58%, Se 35%", "motion": "stretches Zn–Se"}, {"frequency_cm-1": 218, "symmetry": "B1u (∥ c)", "relative_intensity": 0, "raman_active": false, "kinetic_energy": "Zn 63%, Se 27%", "motion": "stretches Zn–Se"}, {"frequency_cm-1": 253, "symmetry": "Ag", "relative_intensity": null, "raman_active": true, "kinetic_energy": "Se 52%, Zn 47%", "motion": "stretches Zn–Se"}, {"frequency_cm-1": 259, "symmetry": "B1u (∥ c)", "relative_intensity": 74, "raman_active": false, "kinetic_energy": "Mg 69%, Se 30%", "motion": "stretches Mg–Se"}, {"frequency_cm-1": 267, "symmetry": "B3u (∥ a)", "relative_intensity": 65, "raman_active": false, "kinetic_energy": "Mg 67%, Se 32%", "motion": "stretches Mg–Se"}, {"frequency_cm-1": 269, "symmetry": "B2g", "relative_intensity": null, "raman_active": true, "kinetic_energy": "Se 52%, Zn 48%", "motion": "stretches Zn–Se"}, {"frequency_cm-1": 283, "symmetry": "Au", "relative_intensity": null, "raman_active": false, "kinetic_energy": "Mg 76%, Se 24%", "motion": "stretches Mg–Se"}, {"frequency_cm-1": 283, "symmetry": "B2u (∥ b)", "relative_intensity": 100, "raman_active": false, "kinetic_energy": "Mg 76%, Se 24%", "motion": "stretches Mg–Se"}, {"frequency_cm-1": 287, "symmetry": "B3g", "relative_intensity": null, "raman_active": true, "kinetic_energy": "Mg 78%, Se 22%", "motion": "stretches Mg–Se"}, {"frequency_cm-1": 288, "symmetry": "B1g", "relative_intensity": null, "raman_active": true, "kinetic_energy": "Mg 78%, Se 21%", "motion": "stretches Mg–Se"}, {"frequency_cm-1": 315, "symmetry": "B3u (∥ a)", "relative_intensity": 32, "raman_active": false, "kinetic_energy": "Mg 86%", "motion": "stretches Mg–Se"}, {"frequency_cm-1": 322, "symmetry": "B1u (∥ c)", "relative_intensity": 98, "raman_active": false, "kinetic_energy": "Mg 84%, Se 16%", "motion": "stretches Mg–Se"}, {"frequency_cm-1": 334, "symmetry": "Ag", "relative_intensity": null, "raman_active": true, "kinetic_energy": "Mg 85%", "motion": "stretches Mg–Se"}, {"frequency_cm-1": 369, "symmetry": "B2g", "relative_intensity": null, "raman_active": true, "kinetic_energy": "Mg 84%, Se 16%", "motion": "stretches Mg–Se"}]}, "ground_state": {"method": "r²SCAN+rVV10", "program": "dft", "energy_above_hull_meV_per_atom": 148, "magnetic_order": "none"}, "notes_on_the_results": {"notes": ["The second strongest line, at 322 cm⁻¹, is 98% as strong as the strongest, so a small error could make them change places.", "The Born charges, as means over directions and each element's atoms, are 1.88 for Mg, 1.93 for Zn and −1.90 for Se. A line's dipole needn't follow from the mean Born charges, since their principal values run from 1.48 to 2.37 for Mg, from 1.09 to 2.51 for Zn and from −2.56 to −1.35 for Se.", "The remaining notes are on the crystal's structure and ground state.", "Another structure of this formula, one from Alexandria in space group Pna2_1, lies 124 meV per atom below the crystal."]}, "run_times": {"this_property": ["r²SCAN+rVV10 finite-difference Γ-point phonons with their ground state (16 atoms, 32 k-points): 86 s on 16 vCPUs (AMD EPYC).", "r²SCAN DFPT permittivity and Born charges with their ground state (16 atoms, 32 k-points, further k-points of its own for the field's response): 46 s on 16 vCPUs (AMD EPYC).", "Together these used 35 vCPU-minutes."]}}